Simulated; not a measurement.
{"formula": "Sc5Co2Ir", "space_group": "I4/mcm", "property": "relaxed structure and formation energy", "method": {"name": "r²SCAN", "program": "dft", "known_error": "On magnetic metals in our tests, it missed measured formation enthalpies by 0.08 eV per atom and volumes by 2% on average. Its competing phases and elements may have used any of our builds. Put on one zero, their energies agreed within 0.13 meV per atom in nine of ten, but about one magnetic run in fifty ended in another state."}, "notes": ["A learned potential took the relaxation's first steps, and DFT finished it. No distortion of lower symmetry was looked for, except any that an order of spins or orbitals brings, so the crystal may be unstable against one.", "The values with spin–orbit coupling rest on a further run, with no atom moved and the spins started along c. All the others leave it out.", "The hull is built from a list of measured and predicted phases of these elements, in the same method. Most of those were relaxed by a learned potential and then loosely by DFT, which in a few left the potential's cell as it was.", "In our tests the cohesive energies of 22 transition metals missed by 0.4 eV per atom on average, and a compound carries its elements' errors in proportion.", "The states at the Fermi level are averaged over about 0.1 eV.", "A label such as Sc1 counts that element's sites, in the structure's order.", "The formation energy is relative to hcp Sc (ferromagnetic in r²SCAN, unlike the real metal; the moments lower that metal by about 40 meV per Sc atom), ferromagnetic fcc Co (lower in r²SCAN than its usual form) and fcc Ir.", "Our list of phases has no other structure of this formula, so none was compared.", "r²SCAN puts the magnetic metals Cr, Fe and Co too low in energy beside many of their compounds, so one that has been made can seem unstable, most of all where that element is among its competing phases. In our tests, the formation energies of CoSb, Co₂P, Zr₂Co, HfCo₂, FeGe, FeSi and Cr₃Si lay about 0.1 to 0.2 eV per atom above measured ones, but those of Pt's alloys with Cr or Fe (CrPt₃, FePt, FePt₃ and Fe₃Pt) lay about as far below.", "r²SCAN can give a metal moments that are too large, or that the real one lacks, and can choose the wrong order."], "values": {"formation_energy_eV_per_atom": -0.431, "energy_above_hull_meV_per_atom": 66, "cohesive_energy_eV_per_atom": 5.02, "band_gap_eV": 0.0, "states_at_fermi_level_per_eV_per_atom": 0.64, "unenhanced_sommerfeld_coefficient_mJ_per_K2_per_mol_of_atoms": 1.52, "density_g_per_cm3": 6.03, "volume_Å3_per_atom": 18.41, "magnetic_order": "antiferromagnetic", "kind_of_order_is_decided_in_this_method": true, "net_moment_μB_per_formula_unit": 0.0, "formation_energy_with_spin_orbit_eV_per_atom": -0.43, "band_gap_with_spin_orbit_eV": 0.0, "states_at_fermi_level_with_spin_orbit_per_eV_per_atom": 0.64, "dimensions_of_bonding": 3, "is_polar": false, "nearest_neighbours_Å": {"Co–Co": 2.15, "Sc–Co": 2.64, "Sc–Ir": 2.82}, "neighbours": {"Sc1": "4 Co at 2.64 Å, 8 Sc at 3.11 Å and 2 Ir at 3.40 Å", "Sc2": "3 Co (1 at 2.74 and 2 at 2.78 Å), 2 Ir at 2.82 Å and 8 Sc at 3.11 to 3.42 Å", "Co": "1 Co at 2.15 Å and 8 Sc (2 at 2.64, 2 at 2.74 and 4 at 2.78 Å)", "Ir": "10 Sc (8 at 2.82 and 2 at 3.40 Å)"}, "lowest_mixture_of_other_formulas": [{"formula": "ScCo", "space_group": "Pm-3m", "share_of_atoms": 0.5, "formation_energy_eV_per_atom": -0.295, "structure_is_from": "the Materials Project"}, {"formula": "Sc11Ir4", "space_group": "Fm-3m", "share_of_atoms": 0.469, "formation_energy_eV_per_atom": -0.746, "structure_is_from": "the Materials Project"}, {"formula": "Sc", "share_of_atoms": 0.031}], "energy_above_that_mixture_meV_per_atom": 66}, "structure": {"cell": {"a": 6.577, "c": 13.615}, "sites": [["Sc", "4c", 0, 0, 0], ["Sc", "16l", 0.1785, 0.6785, 0.144], ["Co", "8h", 0.3846, 0.8846, 0], ["Ir", "4a", 0, 0, 0.25]], "relaxed_in": "r²SCAN", "before_relaxation": {"source": "a calculated one from the Alexandria database", "space_group": "I4/mcm", "cell": {"a": 6.654, "c": 13.322}, "sites": [["Sc", "4c", 0, 0, 0], ["Sc", "16l", 0.1782, 0.6782, 0.1424], ["Co", "8h", 0.3815, 0.8815, 0], ["Ir", "4a", 0, 0, 0.25]]}}, "notes_on_the_results": {"notes": ["The relaxed crystal is itself among the listed phases, one from Alexandria."]}, "run_times": {"relaxation_and_ground_state": ["The learned potential PET-OMat, first guess at the structure, which DFT may not use (16 atoms): 16 s on 4 vCPUs (AMD EPYC).", "r²SCAN single point, 4 runs (16 atoms): from 13 s (147 k-points, light settings) to 29 s (144 k-points, spin-polarised, light settings) on 4 vCPUs (AMD EPYC), summing to 89 s.", "r²SCAN single point, 6 runs (spin-polarised): from 26 s (32 atoms, 72 k-points, light settings) to 94 s (32 atoms, 196 k-points) on 16 vCPUs (AMD EPYC), summing to 4.0 min.", "r²SCAN relaxation, 2 runs (spin-polarised): 33 s (16 atoms, 147 k-points, 6 steps) and 2.7 min (32 atoms, 196 k-points, 4 steps) on 16 vCPUs (AMD EPYC).", "r²SCAN single point, 5 runs (spin-polarised, light settings): from 71 s (16 atoms, 147 k-points) to 4.2 min (32 atoms, 72 k-points) on 16 vCPUs (AMD EPYC), summing to 13 min.", "r²SCAN single point with band energies (32 atoms, 196 k-points, bands at 63 k-points, spin-polarised): 2.0 min on 16 vCPUs (AMD EPYC).", "r²SCAN single point with density of states (32 atoms, 75 k-points, 600-point k-mesh for the density of states, spin-polarised): 67 s on 16 vCPUs (AMD EPYC).", "r²SCAN+SOC single point with density of states (32 atoms, 75 k-points, 600-point k-mesh for the density of states): 5.6 min on 16 vCPUs (AMD EPYC).", "Together these used 7.8 vCPU-hours."]}}